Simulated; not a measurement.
{"formula": "Zr6PtGa", "space_group": "Pm-3", "property": "relaxed structure and formation energy", "method": {"name": "r²SCAN", "program": "dft", "known_error": "On alloys and other crystals with few anions or none in our tests, it missed measured formation enthalpies by 0.05 eV per atom and volumes by 1.5% on average. Its competing phases and elements may have used one too. Put on one zero, their energies agreed within 0.13 meV per atom in nine of ten, but about one magnetic run in fifty ended in another state."}, "notes": ["A learned potential took the relaxation's first steps, and DFT finished it. No distortion of lower symmetry was looked for, except any that an order of spins or orbitals brings, so the crystal may be unstable against one.", "The values with spin–orbit coupling rest on a further run, with no atom moved and the spins started along c. All the others leave it out.", "The hull is built from a list of measured and predicted phases of these elements, in the same method. Most of those were relaxed by a learned potential and then loosely by DFT, which in a few left the potential's cell as it was.", "In our tests the cohesive energies of 22 transition metals missed by 0.4 eV per atom on average, and a compound carries its elements' errors in proportion.", "The states at the Fermi level are averaged over about 0.1 eV.", "The formation energy is relative to ω-Zr (lower in r²SCAN than its usual form), fcc Pt and α-Ga.", "Our list of phases has no other structure of this formula, so none was compared."], "caution": "Some of these results are doubtful; see the notes after them.", "structure": {"cell": {"a": 5.463}, "sites": [["Zr", "6f", 0.246, 0, 0.5], ["Pt", "1a", 0, 0, 0], ["Ga", "1b", 0.5, 0.5, 0.5]], "relaxed_in": "r²SCAN", "before_relaxation": {"source": "a calculated one from the Alexandria database", "space_group": "Pm-3", "cell": {"a": 5.479}, "sites": [["Zr", "6f", 0.2474, 0, 0.5], ["Pt", "1a", 0, 0, 0], ["Ga", "1b", 0.5, 0.5, 0.5]]}}, "values": {"formation_energy_eV_per_atom": -0.472, "energy_above_hull_meV_per_atom": 42, "cohesive_energy_eV_per_atom": 5.8, "band_gap_eV": 0.0, "states_at_fermi_level_per_eV_per_atom": 1.13, "unenhanced_sommerfeld_coefficient_mJ_per_K2_per_mol_of_atoms": 2.65, "density_g_per_cm3": 8.27, "volume_Å3_per_atom": 20.38, "magnetic_order": "ferromagnetic", "kind_of_order_is_decided_in_this_method": false, "net_moment_μB_per_formula_unit": 0.49, "formation_energy_with_spin_orbit_eV_per_atom": -0.474, "band_gap_with_spin_orbit_eV": 0.0, "dimensions_of_bonding": 3, "is_polar": false, "nearest_neighbours_Å": {"Zr–Zr": 2.69, "Zr–Pt": 3.04, "Zr–Ga": 3.06}, "neighbours": {"Zr": "10 Zr (1 at 2.69, 1 at 2.78 and 8 at 3.35 Å), 2 Pt at 3.04 Å and 2 Ga at 3.06 Å", "Pt": "12 Zr at 3.04 Å [icosahedron]", "Ga": "12 Zr at 3.06 Å [icosahedron]"}, "lowest_mixture_of_other_formulas": [{"formula": "Zr3Pt", "space_group": "I-42m", "share_of_atoms": 0.5, "formation_energy_eV_per_atom": -0.63, "structure_is_from": "our own calculations"}, {"formula": "Zr2Ga", "space_group": "I4/mcm", "share_of_atoms": 0.375, "formation_energy_eV_per_atom": -0.53, "structure_is_from": "the Materials Project"}, {"formula": "Zr", "share_of_atoms": 0.125}], "energy_above_that_mixture_meV_per_atom": 42}, "notes_on_the_results": {"notes": ["The relaxed crystal is itself among the listed phases, one from Alexandria.", "The magnetic order is undecided, since the lowest states are too close to rank with confidence. DFT often gives a metal weak moments that the real one lacks, so this one's may not be real.", "Its states at the Fermi level have no value with spin–orbit coupling, since the ground state and the further runs with it and without it don't all have the same net moment, which may or may not be the coupling's doing."]}, "run_times": {"relaxation_and_ground_state": ["The learned potential PET-MAD, first guess at the structure, which DFT may not use (8 atoms): 11 s on 4 vCPUs (AMD EPYC).", "r²SCAN single point, 9 runs (8 atoms): from 7 s (250 k-points, light settings) to 43 s (250 k-points, spin-polarised, light settings) on 4 vCPUs (AMD EPYC), summing to 2.8 min.", "r²SCAN single point (16 atoms, 5×5×5 k-mesh, spin-polarised, light settings): 14 s on 16 vCPUs (AMD EPYC).", "r²SCAN relaxation (8 atoms, 250 k-points, spin-polarised, 5 steps): 12 s on 16 vCPUs (AMD EPYC).", "r²SCAN single point with band energies (8 atoms, 9×9×9 k-mesh, bands at 98 k-points, spin-polarised): 16 s on 16 vCPUs (AMD EPYC).", "r²SCAN single point with density of states (8 atoms, 108 k-points, 864-point k-mesh for the density of states, spin-polarised): 19 s on 4 vCPUs (AMD EPYC).", "r²SCAN+SOC single point with density of states (8 atoms, 108 k-points, 864-point k-mesh for the density of states): 99 s on 16 vCPUs (AMD EPYC).", "Together these used 51 vCPU-minutes."]}}